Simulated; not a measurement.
{"fragment": "Si2Cl6", "formula": "Si2Cl6", "covered_by": "Ni*, 9 in the cell, or 7.8 a nm²", "face": "NiSi(111)", "about": "Part of a network of reactions for the thermal atomic layer deposition of NiSi on itself. The slab was cut from the crystal at rev-vdW-DF2's lattice (a = 5.156, b = 3.364, c = 5.600 Å), and is 8.2 Å thick, with its lowest 57% of atoms held and Ni and Si outermost. In rev-vdW-DF2 it had the lowest surface energy, by only 1 to 3%, of 39 endings of 9 low-index faces that aren't polar, each in its smallest cell, at chemical potentials midway between those of the film's equilibria with its two neighbouring solids. In rev-vdW-DF2's tests of this slab with Cl, CO and an adatom, a finer k-mesh than the energies' moved an energy of adsorption by up to 0.01 eV (0.8%), a wider cell (where the site was the same) by 0.009 eV (0.7%), and more held layers by 0.03 eV (2.3%), where the percentages are of those energies' mean size.", "method": "Plane-wave PAW DFT in our DFT code. rev-vdW-DF2 made the structures and vibrations, from starts that learned potentials proposed, and r²SCAN+rVV10, optB88-vdW and RPBE are single points on those structures. optB88-vdW is close kin to rev-vdW-DF2, so their agreement shows little. RPBE has no dispersion, so it binds large fragments too weakly, to the slab and to each other. A star marks what is adsorbed. Energies are electronic, with no zero-point energy unless they say so. PET-MAD ran with D3 dispersion. The slab is Ni42Si48, with its lowest 51 atoms held, in a cell of 1.16 nm² by 27.5 Å, with a dipole correction. Its k-mesh is 2×2 shifted for structures and 3×3 shifted for energies, which are extrapolated from a Gaussian smearing of 0.2 eV. Each energy had a search for lower electronic states. rev-vdW-DF2's also tested for a magnet, and the other methods have spin only where it found one. But r²SCAN+rVV10, which favours magnets, was tried with spin on this layer in any case. In a bond or a structure the slab's atoms are marked (s) and the layer's (l), and z is from the slab's highest atom under the layer alone. Atoms count as bonded within 1.22 times the sum of their covalent radii plus 0.1 Å, and hollows of different stacking aren't told apart. Wavenumbers are with the slab held still, so by the reduced mass the stretch of a bond to one of its atoms is too low, by up to about half where that atom is much the lighter. The layer is held still too, so the stretch of a heavy atom's bond to one of its light atoms can be several times too low. The layer serves as the surface. Its atoms stay near their places in the lowest arrangement found in which all touch the slab, and none of the slab's moves by over about 1.8 Å. Each energy is taken against that layer alone. Whatever the equation names is added to the whole layer. Whether such a layer would form, or last at a process's temperature, isn't tested here.", "the_layer_alone_in_rev-vdW-DF2": {"copies_by_their_bonds": {"Ni to 1 Ni and 3 Si": 6, "Ni to 2 Ni and 3 Si": 3}, "contacts_of_bonding_length_between_copies": {"Ni–Ni": 9}}, "known_errors": ["Against 9 binding energies of H, O and small molecules on Ru, Rh and Ir, derived from measurements, the mean absolute error was 0.33 eV (29% of the mean size) in rev-vdW-DF2, 0.49 (43%) in r²SCAN+rVV10, 0.33 (29%) in optB88-vdW and 0.29 (25%) in RPBE. In rev-vdW-DF2, all of them were too strong. RPBE's error is mostly that of NH₃ and two alkanes, which it binds too weakly or not at all. In rev-vdW-DF2, 7 differences between them of over 0.2 eV (0.61 on average) were 25% off, and 100% had the right sign. So rev-vdW-DF2 missed our pass mark (0.2 eV and 25%, with differences under 50% off and 85% right in sign). Trends between faces are barely tested. No measured case had a halogen, a precursor or a large ligand, or was on Mo or a compound.", "That check is of clean faces. Among spectators only two values were checked, water's binding among O on Ru and CO's barrier to burning among O on Rh (with 0.44 of a layer, against the measured 0.5), and the mean absolute error was 0.18 eV (20% of the mean size) in rev-vdW-DF2, 0.33 (37%) in r²SCAN+rVV10, 0.18 (21%) in optB88-vdW and 0.27 (30%) in RPBE. These are too few for a pass.", "A lower arrangement may exist. A fragment that is no step's reactant has seldom had such a start.", "Of 161 random states and tops on covered faces, a search twice as long from another seed found one lower by over 0.1 eV for 29 (18%), by 1.12 eV at most, and only a higher one for 25. It found one for 1 of the 2 that had none.", "In 14 random cases with no spin in the narrower cells, VASP's r²SCAN+rVV10 gave the saddles' heights over their two ends within 0.008 eV of this program's on average (1.0% of their mean size), and 0.04 eV at worst."], "search": "The learned potential PET-MAD relaxed 112 starts, and then 96 changes to the lowest. The starts brought the free molecule down onto the layer, so a lower form may lie behind a barrier. Another learned potential relaxed the lowest again, with more starts. DFT relaxed 5 of the proposed structures.", "reaction": "Si2Cl6(g) → Si2Cl6*", "its_energy_eV": {"covered": {"rev-vdW-DF2": -1.12, "r²SCAN+rVV10": -1.47, "optB88-vdW": -1.21, "RPBE": 0.54, "range": "2.01 eV, 185% of their mean size (0.35 eV without RPBE)", "signs": "differ, but only by RPBE's"}, "clean": {"rev-vdW-DF2": -0.54, "r²SCAN+rVV10": -0.58, "optB88-vdW": -0.71, "RPBE": 0.39}}, "rise_from_the_clean_face_eV": {"rev-vdW-DF2": -0.58, "r²SCAN+rVV10": -0.89, "optB88-vdW": -0.5, "RPBE": 0.15, "range": "1.04 eV, 196% of their mean size (0.39 eV without RPBE)", "signs": "differ, but only by RPBE's"}, "in_rev-vdW-DF2": {"bonded": "Cl to 1 Ni (×3); Cl to 2 Ni", "bonded_on_the_clean_face": "no bond to the slab", "bonds_to_the_slab_Å": {"Cl1–Ni(l)": [2.36], "Cl4–Ni(l)": [2.47], "Cl6–Ni(l)": [2.51], "Cl7–Ni(l)": [2.36, 2.59]}, "own_bonds_Å": {"Cl1–Si2": 2.1, "Si2–Cl3": 2.06, "Si2–Cl4": 2.08, "Si2–Si5": 2.39, "Si5–Cl6": 2.08, "Si5–Cl7": 2.11, "Si5–Cl8": 2.05}, "bader_charge_e": -0.17, "bader_charges_e": {"Cl1": -0.7, "Si2": 2.07, "Cl3": -0.71, "Cl4": -0.73, "Si5": 2.03, "Cl6": -0.71, "Cl7": -0.71, "Cl8": -0.71}, "work_function_eV": {"the_layer_alone": 4.85, "with_it": 4.11}, "wavenumbers_cm-1": "21 27 30 51 55 64 74 84 92 110 121 128 156 174 179 183 201 275 382 472 491 519 533 561", "structure_Å": "Cl1 0.00 0.00 3.26; Si2 1.34 1.47 3.92; Cl3 1.68 1.07 5.90; Cl4 3.20 1.33 2.97; Si5 0.41 3.66 3.81; Cl6 1.72 5.07 3.02; Cl7 -1.38 3.71 2.68; Cl8 -0.11 4.24 5.70; Ni(l) -0.65 0.15 0.99; Ni(l) 4.18 1.81 0.75; Ni(l) 0.97 6.43 1.04; Ni(l) -1.06 4.96 0.70; Ni(l) -1.32 2.46 0.42"}, "notes": ["Si2Cl6* is bound differently on the clean face (no bond to the slab), so the two faces' values are of unlike states."], "doubts": ["Some of these results are doubtful; see the notes after them."], "notes_on_the_results": {"doubts": ["In rev-vdW-DF2 4 of 5 starts of Si2Cl6* didn't stay as they were. The lowest of those became SiCl2SiCl3* + Cl*, 2.06 eV below the given state, which may be short-lived."]}, "run_times": ["a search for a fragment's layers with the learned potential PET-MAD (117 atoms): 2,787 s on 16 vCPUs (AMD EPYC).", "anneals by molecular dynamics, and relaxations with a learned potential, and not DFT (99 atoms): 106 s on one shared H100.", "relaxations with a learned potential, and not DFT, 2 runs (99 to 107 atoms): 1 to 9 s each on one shared H100.", "rev-vdW-DF2 relaxation of a slab in our DFT code, 9 runs (99 to 107 atoms): 80 to 759 s each on 16 vCPUs (AMD EPYC, Intel Xeon).", "rev-vdW-DF2 single point on a slab in our DFT code, with a search for lower electronic states, 4 runs (99 to 107 atoms): 62 to 474 s each on 16 vCPUs (AMD EPYC, Intel Xeon).", "a search for a fragment's poses with the learned potential PET-MAD (107 atoms): 733 s on 16 vCPUs (AMD EPYC).", "r²SCAN+rVV10 single point on a slab in our DFT code, with a search for lower electronic states, 3 runs (99 to 107 atoms): 191 to 577 s each on 16 vCPUs (AMD EPYC, Intel Xeon).", "optB88-vdW single point on a slab in our DFT code, with a search for lower electronic states, 2 runs (99 to 107 atoms): 49 to 64 s each on 16 vCPUs (AMD EPYC).", "RPBE single point on a slab in our DFT code, with a search for lower electronic states, 2 runs (99 to 107 atoms): 40 to 48 s each on 16 vCPUs (AMD EPYC).", "rev-vdW-DF2 force constants of an adsorbate by finite differences in our DFT code, 2 runs (107 atoms): 394 to 1,213 s each on 16 vCPUs (AMD EPYC, Intel Xeon).", "r²SCAN+rVV10 single point on a slab in our DFT code, with a search for lower electronic states (107 atoms): 329 s on 32 vCPUs (AMD EPYC)."]}